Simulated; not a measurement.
{"formula": "CsCuHfS3", "space_group": "Cmcm", "property": "electric field gradients and quadrupole couplings", "method": {"name": "r²SCAN", "program": "dft", "known_error": "In our tests on 74 crystals, 83 quadrupole couplings of various elements lay typically 10% from the measured ones, and within 25% four times in five, though small ones can be far off."}, "notes": ["The gradients are for atoms at rest. Vzz is the tensor's principal value of largest size. A coupling is the size of eQVzz/h, for the isotope's tabulated quadrupole moment Q (Stone, IAEA, INDC(NDS)-0833, 2021). A site's number counts its element's sites in the structure's order.", "Spin–orbit coupling is left out, which can move the gradients at and beside Hf. In our tests it moved some heavy elements' by next to nothing, and Bi's in Bi₂Se₃ by over half.", "The remaining notes are on the crystal's structure and ground state.", "r²SCAN puts Cu's and Ag's filled d levels too high, so such a compound's gap is typically 0.6 to 1.1 eV too narrow, and can close."], "caution": "Some of these results are doubtful; see the notes after them.", "structure": {"cell": {"a": 3.758, "b": 15.514, "c": 9.802}, "sites": [["Cs", "4c", 0, 0.2577, 0.25], ["Cu", "4c", 0, 0.535, 0.25], ["Hf", "4a", 0, 0, 0], ["S", "4c", 0, 0.9466, 0.25], ["S", "8f", 0, 0.3907, 0.5496]], "relaxed_in": "r²SCAN", "starting_structure": "a calculated one, made by putting other elements into a structure from the Materials Project or the Crystallography Open Database and relaxing it with the learned potential PET-OMat"}, "values": {"sites": {"Cs": {"Vzz_1e21_V_per_m2": 9.53, "asymmetry": 0.76, "isotope": "133Cs", "quadrupole_coupling_size_MHz": 0.79, "highest_NQR_line_MHz": 0.159}, "Cu": {"Vzz_1e21_V_per_m2": 0.73, "asymmetry": 0.23, "Vzz_axis": "along c", "isotope": "63Cu", "quadrupole_coupling_size_MHz": 3.89, "highest_NQR_line_MHz": 1.96}, "Hf": {"Vzz_1e21_V_per_m2": 6.13, "asymmetry": 0.29, "isotope": "177Hf", "quadrupole_coupling_size_MHz": 499, "highest_NQR_line_MHz": 106}, "S1": {"Vzz_1e21_V_per_m2": -1.52, "asymmetry": 0.87, "isotope": "33S", "quadrupole_coupling_size_MHz": 2.55, "highest_NQR_line_MHz": 1.42}, "S2": {"Vzz_1e21_V_per_m2": 2.54, "asymmetry": 0.76, "isotope": "33S", "quadrupole_coupling_size_MHz": 4.25, "highest_NQR_line_MHz": 2.32}}}, "ground_state": {"method": "r²SCAN", "program": "dft", "energy_above_hull_meV_per_atom": 0, "magnetic_order": "none"}, "notes_on_the_results": {"notes": ["By Löwdin's projections, Cu's d orbitals hold 9.73 electrons, and dxy + dx²−y² − (dxz + dyz)/2 − dz² is +0.05, with z along the axis of Vzz. These counts move charge from anions to cations, so they compare only between sites with like neighbours, and to about 0.03 electron. A positive imbalance makes Vzz more positive, but uneven p orbitals, which aren't counted, often outweigh it.", "Where the asymmetry is near 1, Vzz's sign and axis say little."]}, "run_times": {"this_property": ["r²SCAN single point with electric field gradients (12 atoms, 144 k-points): 33 s on 4 vCPUs (Intel Xeon).", "r²SCAN single point (12 atoms, 144 k-points): 46 s on 4 vCPUs (Intel Xeon).", "Together these used 5.3 vCPU-minutes."]}}